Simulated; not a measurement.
{"material": "amorphous As₂₄Se₆₈Te₈", "nominal_atomic_percent": {"As": 24.0, "Se": 68.0, "Te": 8.0}, "how_its_cells_were_made": "A learned potential (a NEP) cooled 6 melts of about 100 atoms (starting temperature 1200 K) at 0.7 K/ps, under 0.3 GPa, and another, PET-MAD, annealed them. VASP, in r²SCAN+rVV10 without spin, then relaxed each glass's atoms and volume at 0 K. The melts were cooled under a load, which was chosen to bring six trial glasses near their measured densities. So fast a quench leaves more disorder than a real glass has, and the composition may really crystallise or unmix.", "cell": "Number 6 of 6. One cell's values scatter about the glass's.", "atoms_in_the_cell": {"As": 24, "Se": 68, "Te": 8}, "structure": {"method": "A learned potential's quench, last relaxed in r²SCAN+rVV10 by our DFT code.", "cubic_cell_side_angstrom": 14.621, "positions_angstrom": {"As": [[14.47, 1.11, 14.19], [13.69, 8.37, 1.85], [2.68, 2.28, 3.6], [7.3, 8.32, 9.99], [10.81, 7.04, 1.07], [8.47, 0.06, 14.53], [1.82, 14.1, 1.91], [7.8, 9.57, 7.04], [4.97, 4.69, 2.74], [0.37, 8.55, 6.95], [3.55, 5.75, 10.27], [9.61, 11.94, 5.14], [4.15, 8.21, 1.85], [4.48, 11.86, 2.3], [0.68, 4.9, 8.87], [12.99, 10.61, 4.49], [5.75, 8.22, 13.34], [3.44, 9.88, 7.58], [10.25, 5.73, 10.57], [6.61, 0.89, 11.73], [10.26, 9.63, 13.74], [8.53, 4.51, 2.0], [6.4, 13.83, 4.63], [10.61, 8.52, 8.46]], "Se": [[11.77, 2.82, 8.55], [6.76, 11.77, 7.26], [10.78, 13.92, 0.24], [3.64, 6.56, 3.52], [4.74, 7.8, 7.89], [0.84, 3.76, 3.96], [11.77, 2.85, 2.68], [2.18, 9.29, 5.54], [1.14, 5.61, 0.84], [14.18, 13.86, 1.06], [0.29, 3.08, 6.15], [5.86, 14.0, 9.97], [6.06, 8.28, 6.02], [4.39, 4.39, 12.09], [9.85, 6.27, 8.24], [8.83, 6.03, 0.16], [6.43, 8.93, 2.26], [6.74, 6.69, 11.74], [9.74, 12.25, 9.51], [14.08, 6.97, 3.81], [8.68, 2.41, 13.99], [12.23, 1.91, 14.01], [0.07, 14.46, 12.02], [1.49, 9.49, 8.93], [14.38, 0.82, 5.81], [11.25, 12.91, 12.72], [12.29, 11.66, 7.54], [2.84, 2.88, 1.35], [13.7, 2.22, 9.72], [5.16, 11.93, 5.55], [12.08, 7.76, 4.75], [8.58, 0.28, 7.42], [5.22, 0.28, 13.62], [8.74, 2.33, 6.39], [2.81, 12.3, 0.63], [13.02, 4.01, 13.22], [13.5, 5.0, 0.7], [5.17, 14.19, 2.59], [11.81, 3.96, 4.74], [12.25, 10.92, 13.4], [12.73, 0.3, 10.86], [4.95, 0.87, 8.43], [8.16, 2.02, 4.09], [9.06, 9.56, 4.98], [4.53, 6.59, 0.05], [12.64, 6.03, 10.43], [14.11, 12.03, 6.12], [1.7, 12.71, 3.95], [7.06, 5.71, 3.51], [10.09, 9.32, 1.52], [11.65, 7.7, 13.49], [0.98, 7.98, 0.44], [2.87, 3.92, 8.75], [8.37, 13.92, 12.22], [1.26, 6.11, 10.9], [12.77, 8.24, 9.6], [2.59, 0.81, 8.81], [10.24, 3.32, 10.26], [14.51, 10.54, 2.63], [9.57, 8.99, 10.61], [11.39, 12.09, 3.51], [4.6, 3.33, 4.68], [6.91, 3.15, 0.75], [6.67, 10.45, 10.98], [8.16, 12.73, 3.39], [6.05, 10.78, 0.82], [1.38, 6.34, 7.03], [2.52, 3.18, 12.81]], "Te": [[2.17, 14.51, 5.77], [10.97, 13.9, 8.21], [1.92, 13.01, 8.18], [10.21, 5.92, 4.47], [3.39, 8.64, 12.31], [3.1, 0.75, 12.32], [10.24, 0.83, 3.23], [4.16, 10.79, 10.67]]}}, "density": {"method": "The volume that VASP's r²SCAN+rVV10 gave after the learned potential's quench.", "known_error": "It was about 4% under the measured density in 32 chalcogenide glasses and films.", "g_per_cm3": 4.35}, "thermal_conductivity": {"method": "Calculated by the harmonic theory of Allen and Feldman, in r²SCAN+rVV10 without spin, by our plane-wave PAW DFT code. That relaxed the cell's atoms again at its volume, to 0.003 eV/Å, and found its force constants by perturbation theory, at 300 eV and Γ. They were interpolated to 4×4×4 wavevectors, with the long-ranged forces of the Born charges. A mode's diffusivity sums its couplings to the others by the heat flux, and we gave that sum's delta function a Gaussian's standard deviation of 0.35 meV, which is four spacings of the lower half of the modes. The modes have Bose–Einstein statistics, and the structure is frozen at every temperature. Anharmonicity, the long free paths of sound waves, any electrons' heat and a film's interfaces are left out.", "known_error": "It usually reads low, and it failed its check on changes. For about 35 chalcogenide glasses and films at room temperature, it gave a median of about 0.75 of the measured value, and 0.6 to 1.15 for eight in ten. Most bulk selenides read about 0.7, as did Ge₂Sb₂Te₅, the best-measured film, while one laboratory's films and two Te-rich glasses mostly read high. It followed the changes among bulk Ge–Ga–Se glasses, but among like tellurides it did worse than assuming none. Other temperatures are unchecked, and many such glasses soften or crystallise below 600 K.", "cautions": ["Some of these results are doubtful; see the notes after them."], "at_300_k_w_per_m_k": 0.138, "along_x_y_and_z_at_300_k_w_per_m_k": [0.155, 0.145, 0.113], "by_temperature_w_per_m_k": {"100 K": 0.125, "150 K": 0.132, "200 K": 0.135, "250 K": 0.137, "300 K": 0.138, "400 K": 0.138, "500 K": 0.139, "600 K": 0.139}, "notes_on_the_results": {"cautions": ["In this cell, some interpolated modes away from Γ are imaginary, and are left out."]}}, "dielectric_response": {"method": "Perturbation theory in r²SCAN+rVV10 by our DFT code, on one shifted k-point, with the ions' part from the harmonic modes at Γ. One soft mode can dominate that part in a cell.", "known_error": "These weren't checked against measurements, and defect levels in a quenched cell's gap can inflate them. In 99 chalcogenide cells the electronic constant was a median 6% above that of a method in VASP, and the static one 9%. In this cell, the program warned that the k-points may be too few for this response.", "electronic_dielectric_constant": 9.02, "static_dielectric_constant": 14.0, "mean_born_charges_e": {"As": 1.82, "Se": -0.73, "Te": 0.76}}, "run_times": ["r²SCAN+rVV10 relaxation, perturbation theory with a field and Allen–Feldman sums in our DFT code (100 atoms): 1,300 s on 16 vCPUs (AMD EPYC)."]}